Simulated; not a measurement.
{"title": "Selective deposition: Ru(chd)(CO)₃ [tricarbonyl(1,3-cyclohexadiene)ruthenium] on a layer of the inhibitor AcOH [acetic acid] on methylated amorphous SiO₂ (a model of SiOCH), with 2.8 Si–CH₃ and 1.4 OH per nm²", "layer": {"each_molecule_binds_by": "AcOH + OH* → C₂H₃O₂* + H₂O", "molecules_in_the_full_cell": 1, "molecules_per_nm2": 0.7, "note": "The layer is taken as given here, whether or not it would form and last at a process's temperature."}, "notation": "A star marks what is bound to the surface, and an inhibitor's group is written as its formula in square brackets.", "series": [{"series": "Selective deposition: Ru(chd)(CO)₃ [tricarbonyl(1,3-cyclohexadiene)ruthenium] on a layer of AcOH [acetic acid] on each surface", "what_changes": "the surface"}, {"series": "Selective deposition: each precursor on a layer of AcOH [acetic acid] on methylated amorphous SiO₂ (a model of SiOCH), with 2.8 Si–CH₃ and 1.4 OH per nm²", "what_changes": "the precursor"}, {"series": "Selective deposition: Ru(chd)(CO)₃ [tricarbonyl(1,3-cyclohexadiene)ruthenium] on a layer of each inhibitor on methylated amorphous SiO₂ (a model of SiOCH), with 2.8 Si–CH₃ and 1.4 OH per nm²", "what_changes": "the inhibitor"}], "method": {"slab": "The slab was cut from a glass that the learned potential PET-MAD-S 1.6 quenched from the melt, and that r²SCAN+rVV10 relaxed to zero stress. Its lower part is held, and the cut bonds there are capped with H or OH. That potential chose which silanols to condense, and CH₃ then took the place of four of the six OH that were left. One OH lies in the open, and the other is sheltered, on a Si that also bears a CH₃. r²SCAN+rVV10 relaxed that, and found none of a learned potential's annealed forms lower. Learned potentials proposed the layer's packing. For this record DFT relaxed all but the 34 held atoms of the slab's 114 (Si₂₉C₆H₂₂O₅₇), in a periodic cell of 12.05 by 12.04 Å at 91° (1.45 nm²) that is 27.5 Å high.", "dft": "Plane-wave PAW DFT, with a cutoff of 540 eV (around which the plane waves fade out), the Γ point alone, Gaussian smearing of 0.01 eV and a dipole correction. Each gas is one molecule in a box, at the same cutoff. Structures were converged on r²SCAN+rVV10's own forces, to 0.05 eV/Å, or at worst 0.1, unless a doubt says otherwise, by our optimiser, in which a learned potential only chooses the next point. Each energy is then a single point with a search for lower electronic states, magnetic ones included. The values in HSE06-D3(BJ), optB88-vdW, rev-vdW-DF2 and ωB97M-V are such single points on r²SCAN+rVV10's structures, and not those methods' own minima or saddles.", "search": "The structures were proposed by the potential PET-MAD (PET-MAD-S 1.6, learned from r²SCAN without spin), with D3(BJ) added. For binding, the whole precursor was dropped on the layer from up to 32 starts, and the lowest were briefly annealed with the layer. A reaction's own start counts as bound too, unless the potential's way in to it has a hump that would hinder it. A lower start behind such a hump is noted, or listed as a reaction if it binds by over 1.8 eV. Each search's energies count from the lowest, in DFT, of a few forms of the layer alone, among them any lower one that it had itself made. These reactions were searched, unless a note says otherwise: the sort that is fastest on the clean face and up to two others, at the roomiest places that the layer leaves, and the likeliest of a few sorts of attack on the inhibitor. For each, the precursor was lowered into the layer from up to 32 starts, held with its bonds half made, and annealed. The lowest structures were climbed to saddles, or scanned along those bonds. Where the top was low, the precursor was also drawn back out by stages, to look for a higher point on its way in. DFT then converged the best path's top and its products, but didn't follow the path between them. A saddle has a negative curvature in DFT along the reacting bonds, and may have soft unstable motions besides. Where none was reached, the top is a structure that springs held, without the springs' energy, which can lie above or below the true saddle. Where the way in has a top too, the values are for the one whose free energy at 500 K is estimated to be higher, and each rate takes whichever is higher by its own method and temperature. A second learned potential also annealed some of the best structures, and its structure is used where DFT found that clearly lower. A lower pose or path, or another reaction altogether, may exist.", "states": "All of these are r²SCAN+rVV10's, unless a key names another method. An atom's number is its place in the cell, and a bonded neighbour is any atom within about 1.3 times the sum of the covalent radii, which at a saddle can be a mere contact. Energies count from the surface before the step, with any arriving gas far away. A slab's gap and edges are those of the whole thin slab at its k-points, surface states and underside included, so they aren't the material's own. The dipole is the whole cell's, and is positive where its positive end is on top. The room above a site is the mean distance to the inhibitors' nearest heavy atom from points 1.5, 3 and 4.5 Å above it, each counted up to 6 Å. Positions are those of the precursor and the atoms that hold it, with the vacuum along +z.", "rates": "Rates are by transition-state theory, from each named method's energies on r²SCAN+rVV10's structures, with a value for each temperature. The spread is the range of the methods' logarithms. rev-vdW-DF2 and optB88-vdW are close kin, so their agreement shows little. Gases are ideal, with their translation, rigid rotation, symmetry number and spin. Calculated vibrations are r²SCAN+rVV10's harmonic ones, of the whole molecule and of the surface's light atoms that it engages. A small imaginary one counts as real, and any under 50 cm⁻¹ is raised to that. Estimated vibrations come from a rule of ours, which turns a gas's rigid motions into soft vibrations and is fitted to calculated ones, so their prefactors are only typical ones. On 919 calculated states, most of them outside that fit, it misses the free energy's thermal part by 12% on average (about 13-fold in a rate at 280 °C), and by far more with bulky ligands, so it's shifted to match a like calculated state where there is one. For a bulky precursor that is bonded or reacting on an insulator's layer, that shift instead comes from fits of ours to how tightly its structure is held, made on about 4,000 calculated states. With each face left out in turn, they miss those states' thermal part by 5% on average (about threefold in a rate at 250 °C). They're less sure in the most crowded states, and at a top that is no saddle. Every site is taken to cover 0.2 nm², to match the calculated one, to ignore its neighbours and to trap each molecule that strikes it while it's empty. Desorption follows from that by detailed balance. “At once” marks a constant over kT/h, about 10¹³ s⁻¹, where this theory fails and no spread is given. A reaction's rate is how fast an unreacted site is converted for good, if that were its only reaction. A product can fall back until its by-product leaves, or until a further step uses it up, which is assumed to take a second. Only the time that a site spends unreacted is counted, so a rate can exceed that step's. The rate includes the wait for a molecule, so it can't exceed the collisions, and methods that all reach that limit may still differ on the barrier. Tunnelling, other conformers and a weakly bound molecule's free gliding are left out, so the spread isn't the whole error. These are single steps on an ideal face, and not rates of growth."}, "known_errors": ["This method's transition states missed our check against measurements: r²SCAN+rVV10 put 18 of 19, mostly of small molecules on silicon and metals, lower against the gas than experiments do, and was off by 0.38 eV on average (76% of their mean size, or 3.7 decades in a rate at 250 °C), and rev-vdW-DF2 by 0.30 eV (59%). A second check judged r²SCAN+rVV10's mean errors by pass marks that we fixed beforehand. Its measurements are mostly of small molecules, and its desorptions mostly of weakly bound ones, near 200 K. The 55 free-energy barriers to desorption from metals were 22% off, mostly too high, which passes, but is no better than guessing one value for all (rev-vdW-DF2 was 30% off, mostly too low, and misses). Without Au and Ag r²SCAN+rVV10's error is 32%, which would miss. The 31 on bare oxides and graphite were 18% off, which passes (rev-vdW-DF2 was 29% off, and misses). The 20 prefactors of desorption were 1.5 decades off, mostly too high, which only just passes, but is no better than guessing one value for all. The 16 free-energy barriers to a first reaction on metals were 26% off, mostly too low, which misses (rev-vdW-DF2 was 26% off, mostly too low, and misses). The 14 free-energy barriers to a layer's decomposition on metals were 51% off, mostly too high, which misses, and is no better than guessing one value for all (rev-vdW-DF2 was 50% off, and misses). The worst was four times too high, in a perfect layer that left its fragments no free site, and 3 more layers gave no value. The 10 chances that a precursor reacts at a collision were 4.2 decades off, too high in 8, which misses, and is no better than guessing one value for all (rev-vdW-DF2 was 4.0 decades off, too high in 8, and misses). About half of those references are our estimates from the dose that saturates a face, whereas the calculation is for its best site. The 12 chances that H₂ or CH₄ reacts at a collision with a metal were 1.6 decades off, too high in 12, which passes (rev-vdW-DF2 was 1.0 decades off, too high in 10, and passes). The 43 full layers' densities were 27% off, which misses. On metals the outcome was right for 42 of 43 molecules that react on heating, and 18 of 27 that leave whole, which misses. Another 5 of its slowest cases hadn't ended. No rate was checked for a precursor of Mo, Ru or Hf, on a native oxide, or for any precursor on a layer.", "The layer is one packing in a small periodic cell, on an ideal slab, and a missing molecule repeats in every cell. A real layer has a range of gaps, and boundaries and dirt, and can spread aside to make room. A co-reactant can also change it, as by hydrolysing a silane's remaining ligands. So these numbers don't say whether a real film grows. No barrier in a layer has been checked against a measurement.", "Forty cases on layers were searched again, from another seed and with twice the effort. In r²SCAN+rVV10, 76 bound states moved by 0.06 eV on average (5% of the binding), and three were lower by 0.2 to 0.9 eV. 126 reactions' tops moved by 0.15 eV (13% of their mean distance from the gas's level): 12 were lower by 0.2 to 1.3 eV, and 14 higher by 0.2 to 1.0. So the fastest rate at 250 °C moved over a hundredfold on 17 of 75 faces. Both searches share their potentials and their rules for sites, and can miss the same path.", "Outside the rates, energies are electronic ones, extrapolated to no smearing, with no zero-point, thermal or entropy terms and no spin–orbit coupling. They hold for this slab and coverage, and the slab's size wasn't varied for this case.", "These are calculated steps on ideal slabs, and no forecast of whether or where a film grows, even where the methods agree. A rule that we built on such steps called 22 of 50 published cases of selective deposition rightly (44%), where always saying “no selectivity” gets 25.", "The SiOCH slab may not be in its lowest form. "], "doubts": ["This is one patch of 1.5 nm² of one glass, whose sites differ from each other and from other patches'. It has strained small rings, and hollows about 5 Å deep. Its methyls are all on top, where a real low-k film also has them inside, and often pores."], "on_the_full_layer": {"the_layer_alone": {"room_above_the_roomiest_site_Å": 6.0, "gap_eV": {"r²SCAN+rVV10": 5.8, "HSE06-D3(BJ)": 6.88}, "band_edges_from_the_vacuum_eV": {"r²SCAN+rVV10": {"highest_filled": -6.81, "lowest_empty": -1.02}, "HSE06-D3(BJ)": {"highest_filled": -7.73, "lowest_empty": -0.85}}, "dipole_e_Å": 0.18}, "binding": {"value": {"quantity": "adsorption energy of the whole precursor, which is negative where it binds", "eV": {"r²SCAN+rVV10": -0.59, "HSE06-D3(BJ)": -0.66, "optB88-vdW": -0.77, "rev-vdW-DF2": -0.5, "ωB97M-V": -0.63}, "agreement": "The slab's 5 methods with dispersion agree on the sign, and span 0.27 eV, or 46% of r²SCAN+rVV10's value."}, "held_by": "no bond or hydrogen bond, going by distances", "shortest_distances_Å": {"its H to the face's Si": 2.84}, "height_of_its_Ru_above_the_undisturbed_layer's_highest_heavy_atom_Å": 0.7, "bader_charge_of_the_bound_molecule_e": 0.0}, "reactions": [{"sort": "loss of its CO to the gas", "equation": "Ru(chd)(CO)₃ → Ru(chd)(CO)₂* + CO", "outcome": "DFT converged a saddle. On the way in between the inhibitors, the potential found no hump that lay above both its own top of the reaction and a level 1.1 eV under the gas.", "doubts": ["Some of these results are doubtful; see the notes after them."], "values": [{"quantity": "energy of the saddle, from the layer and the gas apart", "eV": {"r²SCAN+rVV10": 0.94, "HSE06-D3(BJ)": 0.93, "optB88-vdW": 0.69, "rev-vdW-DF2": 1.02, "ωB97M-V": 0.76}, "agreement": "The slab's 5 methods with dispersion agree on the sign, and span 0.33 eV, or 35% of r²SCAN+rVV10's value."}, {"quantity": "barrier, from the bound precursor to the saddle", "eV": {"r²SCAN+rVV10": 1.53, "HSE06-D3(BJ)": 1.59, "optB88-vdW": 1.46, "rev-vdW-DF2": 1.52, "ωB97M-V": 1.39}, "agreement": "The slab's 5 methods with dispersion span 0.20 eV, or 13% of r²SCAN+rVV10's value."}, {"quantity": "that top less the same reaction's on the clean face, each from its own reactants apart, in its own cell and at its own best site, which needn't be the same one", "eV": {"r²SCAN+rVV10": 0.02, "HSE06-D3(BJ)": 0.01, "optB88-vdW": 0.02, "rev-vdW-DF2": 0.07, "ωB97M-V": -0.14}, "agreement": "The slab's 5 methods with dispersion disagree on the sign, and span 0.21 eV."}, {"quantity": "reaction energy with all the products on the surface, from the layer and the gas apart", "eV": {"r²SCAN+rVV10": 0.74, "HSE06-D3(BJ)": 0.62, "optB88-vdW": 0.44, "rev-vdW-DF2": 0.83, "ωB97M-V": 0.38}, "agreement": "The slab's 5 methods with dispersion agree on the sign, and span 0.45 eV, or 61% of r²SCAN+rVV10's value."}, {"quantity": "reaction energy with its last product in the gas, from the layer and the gas apart", "eV": {"r²SCAN+rVV10": 0.97, "HSE06-D3(BJ)": 0.88, "optB88-vdW": 0.76, "rev-vdW-DF2": 1.04, "ωB97M-V": 0.62}, "agreement": "The slab's 5 methods with dispersion agree on the sign, and span 0.42 eV, or 43% of r²SCAN+rVV10's value."}], "states": [{"state": "the reaction's top", "energy_eV": 0.94, "lengths_Å": {"Ru115–O80": 2.71, "Ru115–C132": 2.73}, "height_of_its_Ru_above_the_undisturbed_layer's_highest_heavy_atom_Å": 0.6, "bonded_neighbours_Å": {"O80": "Si75 1.63, Si79 1.67", "Ru115": "C134 1.87, C130 1.88, C121 2.11, C120 2.18, C119 2.22, C118 2.26", "C132": "O133 1.13"}, "bader_charges_e": {"O80": -1.68, "Ru115": 0.82, "C132": 1.12}, "gap_eV": {"r²SCAN+rVV10": 2.58, "HSE06-D3(BJ)": 3.41}, "dipole_e_Å": -0.08}, {"state": "the products on the surface", "energy_eV": 0.74, "lengths_Å": {"Ru115–O80": 2.36, "Ru115–C132": 6.91}, "height_of_its_Ru_above_the_undisturbed_layer's_highest_heavy_atom_Å": 0.2, "bonded_neighbours_Å": {"Ru115": "C130 1.87, C134 1.88, C121 2.11, C120 2.17, C119 2.19, C118 2.24, O80 2.36", "C132": "O133 1.13"}, "bader_charges_e": {"O80": -1.66, "Ru115": 0.83, "C132": 1.21}, "gap_eV": {"r²SCAN+rVV10": 3.2, "HSE06-D3(BJ)": 4.08}, "dipole_e_Å": -0.31}, {"state": "the surface without what leaves", "energy_eV": 0.97, "lengths_Å": {"Ru115–O80": 2.36}, "height_of_its_Ru_above_the_undisturbed_layer's_highest_heavy_atom_Å": 0.2, "bonded_neighbours_Å": {"Ru115": "C130 1.87, C134 1.88, C121 2.11, C120 2.17, C119 2.20, C118 2.24, O80 2.36"}, "bader_charges_e": {"O80": -1.66, "Ru115": 0.83}, "gap_eV": {"r²SCAN+rVV10": 3.21, "HSE06-D3(BJ)": 4.08}, "dipole_e_Å": -0.28}], "notes_on_the_results": {"doubts": ["Its saddle wasn't followed down to the reactants and the products."]}}, {"sort": "addition of the face's O–H to its chd ligand and its Ru", "equation": "O–H* + Ru(chd)(CO)₃ → O–Ru(CO)₃(chd·H)*"}, {"sort": "an attack at a lone pair of the inhibitor's O", "equation": "[C₂H₃O₂]* + Ru(chd)(CO)₃ → [C₂H₃O₂]Ru(chd)(CO)₂* + CO", "outcome": "DFT converged a saddle. On the way in between the inhibitors, the potential found no hump that lay above both its own top of the reaction and a level 1.1 eV under the gas.", "doubts": ["Some of these results are doubtful; see the notes after them."], "values": [{"quantity": "energy of the saddle, from the layer and the gas apart", "eV": {"r²SCAN+rVV10": 1.37, "HSE06-D3(BJ)": 1.23, "optB88-vdW": 1.05, "rev-vdW-DF2": 1.38, "ωB97M-V": 1.14}, "agreement": "The slab's 5 methods with dispersion agree on the sign, and span 0.33 eV, or 24% of r²SCAN+rVV10's value."}, {"quantity": "barrier, from the bound precursor to the saddle", "eV": {"r²SCAN+rVV10": 1.95, "HSE06-D3(BJ)": 1.89, "optB88-vdW": 1.82, "rev-vdW-DF2": 1.88, "ωB97M-V": 1.77}, "agreement": "The slab's 5 methods with dispersion span 0.18 eV, or 9% of r²SCAN+rVV10's value."}, {"quantity": "reaction energy with all the products on the surface, from the layer and the gas apart", "eV": {"r²SCAN+rVV10": 1.08, "HSE06-D3(BJ)": 0.9, "optB88-vdW": 0.78, "rev-vdW-DF2": 1.09, "ωB97M-V": 0.76}, "agreement": "The slab's 5 methods with dispersion agree on the sign, and span 0.33 eV, or 31% of r²SCAN+rVV10's value."}, {"quantity": "reaction energy with its last product in the gas, from the layer and the gas apart", "eV": {"r²SCAN+rVV10": 1.19, "HSE06-D3(BJ)": 1.04, "optB88-vdW": 0.94, "rev-vdW-DF2": 1.2, "ωB97M-V": 0.88}, "agreement": "The slab's 5 methods with dispersion agree on the sign, and span 0.32 eV, or 27% of r²SCAN+rVV10's value."}], "states": [{"state": "the reaction's top", "energy_eV": 1.37, "lengths_Å": {"Ru115–O111": 2.91, "Ru115–C130": 2.99}, "height_of_its_Ru_above_the_undisturbed_layer's_highest_heavy_atom_Å": 0.3, "bonded_neighbours_Å": {"O111": "C109 1.20", "Ru115": "C134 1.87, C132 1.88, C121 2.10, C120 2.18, C119 2.22, C118 2.25", "C130": "O131 1.13"}, "bader_charges_e": {"O111": -1.23, "Ru115": 0.82, "C130": 1.15}, "gap_eV": {"r²SCAN+rVV10": 2.44, "HSE06-D3(BJ)": 3.29}, "dipole_e_Å": -0.17}, {"state": "the products on the surface", "energy_eV": 1.08, "lengths_Å": {"Ru115–O111": 2.28, "Ru115–C130": 5.33}, "height_of_its_Ru_above_the_undisturbed_layer's_highest_heavy_atom_Å": 0.1, "bonded_neighbours_Å": {"O111": "C109 1.21, Ru115 2.28", "Ru115": "C132 1.88, C134 1.88, C121 2.12, C120 2.17, C119 2.21, C118 2.25, O111 2.28", "C130": "O131 1.13"}, "bader_charges_e": {"O111": -1.23, "Ru115": 0.87, "C130": 1.2}, "gap_eV": {"r²SCAN+rVV10": 2.86, "HSE06-D3(BJ)": 3.76}, "dipole_e_Å": -0.32}, {"state": "the surface without what leaves", "energy_eV": 1.19, "lengths_Å": {"Ru115–O111": 2.29}, "height_of_its_Ru_above_the_undisturbed_layer's_highest_heavy_atom_Å": 0.0, "bonded_neighbours_Å": {"O111": "C109 1.21, Ru115 2.29", "Ru115": "C132 1.88, C134 1.88, C121 2.11, C120 2.17, C119 2.21, C118 2.24, O111 2.29"}, "bader_charges_e": {"O111": -1.23, "Ru115": 0.87}, "gap_eV": {"r²SCAN+rVV10": 2.84, "HSE06-D3(BJ)": 3.74}, "dipole_e_Å": -0.33}], "notes_on_the_results": {"doubts": ["Its saddle wasn't followed down to the reactants and the products."]}}], "rates": {"celsius": [150, 250, 350], "gas_pressure_Pa": 10, "log10_collisions_with_a_site_per_second": [4.2, 4.2, 4.1], "the_whole_molecule": {"vibrations": "estimated", "entropy_of_adsorption_J_per_mol_K_at_250_C_and_1_bar": -194, "desorption": {"log10_rate_constant_per_second": {"r²SCAN+rVV10": [12.4, "at once", "at once"], "rev-vdW-DF2": ["at once", "at once", "at once"], "optB88-vdW": [10.2, 11.7, 12.7], "HSE06-D3(BJ)": [11.5, 12.8, "at once"], "ωB97M-V": [11.9, "at once", "at once"]}}, "log10_share_of_sites_taken_if_it_did_not_react": {"r²SCAN+rVV10": [-8.2, -9.3, -10.1], "rev-vdW-DF2": [-9.2, -10.1, -10.8], "optB88-vdW": [-6.0, -7.6, -8.6], "HSE06-D3(BJ)": [-7.3, -8.6, -9.5], "ωB97M-V": [-7.7, -8.9, -9.8], "spread": [3.2, 2.5, 2.2]}}, "reactions": [{"equation": "Ru(chd)(CO)₃ → Ru(chd)(CO)₂* + CO", "vibrations": "calculated and estimated", "over_its_transition_state_from_the_bound_molecule": {"log10_prefactor_per_second_at_250_C": 13.7, "arrhenius_activation_energy_eV_at_250_C": {"r²SCAN+rVV10": 1.51, "rev-vdW-DF2": 1.5, "optB88-vdW": 1.44, "HSE06-D3(BJ)": 1.58, "ωB97M-V": 1.37}, "log10_rate_constant_per_second": {"r²SCAN+rVV10": [-4.3, -0.8, 1.5], "rev-vdW-DF2": [-4.2, -0.8, 1.6], "optB88-vdW": [-3.4, -0.1, 2.1], "HSE06-D3(BJ)": [-5.0, -1.4, 1.0], "ωB97M-V": [-2.6, 0.6, 2.7], "spread": [2.4, 2.0, 1.7]}}, "log10_reverse_rate_constant_per_second": {"r²SCAN+rVV10": [10.6, 11.0, 11.3], "rev-vdW-DF2": [10.7, 11.1, 11.4], "optB88-vdW": [10.0, 10.6, 10.9], "HSE06-D3(BJ)": [9.3, 9.9, 10.4], "ωB97M-V": [8.4, 9.3, 9.8], "spread": [2.3, 1.8, 1.6]}, "desorption_of_its_by_product": {"log10_rate_constant_per_second": {"r²SCAN+rVV10": ["at once", "at once", "at once"], "rev-vdW-DF2": ["at once", "at once", "at once"], "optB88-vdW": [12.2, 12.7, 13.0], "HSE06-D3(BJ)": [12.9, "at once", "at once"], "ωB97M-V": ["at once", "at once", "at once"]}}, "log10_chance_that_a_colliding_molecule_reacts_before_it_leaves": {"r²SCAN+rVV10": [-16.7, -14.3, -12.7], "rev-vdW-DF2": [-17.5, -15.0, -13.3], "optB88-vdW": [-13.6, -11.8, -10.6], "HSE06-D3(BJ)": [-16.5, -14.2, -12.6], "ωB97M-V": [-14.4, -12.5, -11.2], "spread": [3.9, 3.2, 2.7]}, "log10_rate_per_site_per_second_if_it_were_the_only_reaction": {"r²SCAN+rVV10": [-12.5, -10.2, -8.6], "rev-vdW-DF2": [-13.4, -10.9, -9.2], "optB88-vdW": [-9.4, -7.7, -6.5], "HSE06-D3(BJ)": [-12.3, -10.1, -8.5], "ωB97M-V": [-10.2, -8.4, -7.1], "spread": [4.0, 3.2, 2.7]}}, {"equation": "O–H* + Ru(chd)(CO)₃ → O–Ru(CO)₃(chd·H)*"}, {"equation": "[C₂H₃O₂]* + Ru(chd)(CO)₃ → [C₂H₃O₂]Ru(chd)(CO)₂* + CO, where the inhibitor's group is in square brackets", "vibrations": "estimated", "over_its_transition_state_from_the_bound_molecule": {"log10_prefactor_per_second_at_250_C": 13.2, "log10_rate_constant_per_second": {"r²SCAN+rVV10": [-9.8, -5.4, -2.4], "rev-vdW-DF2": [-8.9, -4.7, -1.8], "optB88-vdW": [-8.2, -4.1, -1.3], "HSE06-D3(BJ)": [-9.0, -4.7, -1.9], "ωB97M-V": [-7.5, -3.6, -0.9], "spread": [2.3, 1.8, 1.5]}}, "log10_rate_per_site_per_second_if_it_were_the_only_reaction": {"r²SCAN+rVV10": [-17.9, -14.7, -12.5], "rev-vdW-DF2": [-18.1, -14.8, -12.6], "optB88-vdW": [-14.2, -11.6, -9.9], "HSE06-D3(BJ)": [-16.3, -13.4, -11.4], "ωB97M-V": [-15.2, -12.5, -10.6], "spread": [3.9, 3.2, 2.7]}}]}}, "run_times": ["annealing of the layer with the learned potential PET-MAD and D3(BJ) (114 atoms): 529 s on 16 vCPUs (AMD EPYC).", "search for the precursor's poses on the layer with the learned potential PET-MAD and D3(BJ) (135 atoms): 667 s on 16 vCPUs (Intel Xeon).", "search for the precursor's reaction in the layer with the learned potential PET-MAD and D3(BJ), 3 runs (135 atoms): 2,015 to 2,686 s each on 16 vCPUs (Intel Xeon).", "r²SCAN+rVV10 relaxation of a molecule in the DFT code, with the learned potential PET-MAD choosing the steps, 2 runs (2 to 21 atoms): 14 to 39 s each on 8 vCPUs (AMD EPYC).", "r²SCAN+rVV10 single point of a molecule in the DFT code, with a search for lower electronic states, 2 runs (2 to 21 atoms): 18 to 40 s each on 8 vCPUs (AMD EPYC).", "r²SCAN+rVV10 relaxation, with the learned potential PET-MAD choosing the steps, 11 runs (114 to 135 atoms): 36 to 512 s each on 16 vCPUs (AMD EPYC, Intel Xeon).", "anneals by molecular dynamics, and relaxations with a learned potential, and not DFT, 5 runs (135 atoms): 142 to 174 s each on one shared H100.", "r²SCAN+rVV10 single point, with a search for lower electronic states, 10 runs (114 to 135 atoms): 68 to 1,548 s each on 16 vCPUs (AMD EPYC, Intel Xeon).", "r²SCAN+rVV10 search for a saddle in the DFT code, with the learned potential PET-MAD choosing the steps, 5 runs (135 atoms): 157 to 396 s each on 16 vCPUs (AMD EPYC).", "rev-vdW-DF2 single point, with a search for lower electronic states (114 atoms): 83 s on 16 vCPUs (Intel Xeon).", "optB88-vdW single point, with a search for lower electronic states (114 atoms): 52 s on 16 vCPUs (AMD EPYC).", "HSE06-D3(BJ) single point, with a search for lower electronic states (114 atoms): 20 s on one H200.", "ωB97M-V single point, with a search for lower electronic states (114 atoms): 31 s on one H200.", "rev-vdW-DF2 single point of a molecule in the DFT code, with a search for lower electronic states, 2 runs (2 to 21 atoms): 12 to 34 s each on 8 vCPUs (AMD EPYC).", "optB88-vdW single point of a molecule in the DFT code, with a search for lower electronic states, 2 runs (2 to 21 atoms): 10 to 30 s each on 8 vCPUs (AMD EPYC).", "HSE06-D3(BJ) single point of a molecule in the DFT code, with a search for lower electronic states (21 atoms): 9 s on one H200.", "ωB97M-V single point of a molecule in the DFT code, with a search for lower electronic states (21 atoms): 17 s on one H200.", "HSE06-D3(BJ) single point of a molecule in the DFT code, with a search for lower electronic states (2 atoms): 11 s on 8 vCPUs (AMD EPYC).", "ωB97M-V single point of a molecule in the DFT code, with a search for lower electronic states (2 atoms): 28 s on 8 vCPUs (AMD EPYC).", "rev-vdW-DF2 single points on 9 structures in the DFT code, with a search for lower electronic states (135 atoms): 366 s on 16 vCPUs (AMD EPYC).", "optB88-vdW single points on 9 structures in the DFT code, with a search for lower electronic states (135 atoms): 403 s on 16 vCPUs (AMD EPYC).", "HSE06-D3(BJ) single points on 9 structures in the DFT code, with a search for lower electronic states (135 atoms): 176 s on one H100.", "ωB97M-V single points on 9 structures in the DFT code, with a search for lower electronic states (135 atoms): 324 s on one H100.", "r²SCAN+rVV10 force constants by finite differences in the DFT code, 2 runs (135 atoms): 610 to 3,319 s each on 16 vCPUs (AMD EPYC, Intel Xeon).", "r²SCAN+rVV10 force constants by finite differences in the DFT code (21 atoms): 882 s on 8 vCPUs (AMD EPYC)."]}